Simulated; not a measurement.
{"step": "CH3CNCH3* → CH3NCCH2* + H*", "face": "Al₃Sc(111)", "about": "Part of a network of reactions for the thermal atomic layer deposition of Al3Sc on itself. The slab was cut from the crystal at rev-vdW-DF2's lattice (a = 4.094 Å), and is 7.3 Å thick, with its lowest 50% of atoms held and Al and Sc outermost. In rev-vdW-DF2 it had the lowest surface energy of 9 endings of 5 low-index faces that aren't polar, each in its smallest cell, at chemical potentials midway between those of the film's equilibria with its two neighbouring solids. In rev-vdW-DF2's tests of this slab with Cl, CO and an adatom, a finer k-mesh than the energies' moved an energy of adsorption by up to 0.03 eV (2.3%), a wider cell (where the site was the same) by 0.04 eV (2.8%), and more held layers by 0.11 eV (7.6%), where the percentages are of those energies' mean size.", "method": "Plane-wave PAW DFT in our DFT code. rev-vdW-DF2 made the structures and vibrations, from starts that learned potentials proposed, and r²SCAN+rVV10, optB88-vdW and RPBE are single points on those structures. optB88-vdW is close kin to rev-vdW-DF2, so their agreement shows little, and RPBE has no dispersion, so it binds large fragments too weakly. A star marks what is adsorbed. Each fragment is alone in its cell on a clean face, where a film that grows is crowded and rough. Energies are electronic, with no zero-point energy unless they say so. The slab is Al48Sc16, with its lowest 32 atoms held, in a cell of 1.16 nm² by 25 Å, with a dipole correction. Its k-mesh is 2×2 shifted for structures and 3×3 shifted for energies, which are extrapolated from a Gaussian smearing of 0.2 eV. Each energy had a search for lower electronic states. rev-vdW-DF2's also tested for a magnet, and the other methods have spin only where it found one. Wavenumbers are with the slab held still, so by the reduced mass the stretch of a bond to one of its atoms is too low, by up to about half where that atom is much the lighter. Reactants and products are each at their lowest found, and apart, from runs that aren't among those timed here. Atoms count as bonded within 1.22 times the sum of their covalent radii plus 0.1 Å, and hollows of different stacking aren't told apart.", "search": "The learned potential PET-MAD began 18 scans and 40 guesses with the bonds half made, and refined the lowest, which it also tried at 24 other places. Another learned potential climbed from 32 copies of the lowest tops. DFT tried 3 of the lowest paths, and a lower one may exist. Moves between sites and conformers are taken to be faster than the step. One calculator jumped between all these structures, which is the likely cause of any warning on its trajectory's energy.", "known_errors": ["Against 15 barriers of small molecules on Ru, Rh, Ir and NiAl, derived from measurements (three are those of functionals that match molecular beams, one of them RPBE), the mean absolute error was 0.41 eV (46% of the mean size) in rev-vdW-DF2, 0.50 (55%) in r²SCAN+rVV10, 0.35 (39%) in optB88-vdW and 0.16 (18%) in RPBE. On average rev-vdW-DF2 put the 7 from the gas 0.56 eV (77%) too low, the 5 splittings on the surface 0.29 eV (31%) too low and the 3 recombinations 0.28 eV (22%) too high. In rev-vdW-DF2, 29 differences between them of over 0.2 eV (0.87 on average) were 58% off, and 86% had the right sign. So rev-vdW-DF2 missed our pass mark (0.2 eV and 25%, with differences under 50% off and 85% right in sign). RPBE met it. Trends between faces are barely tested. No measured case had a halogen, a precursor or a large ligand, or was on Mo or a silicide.", "A random 162 steps were searched again on PET-MAD alone, about three times as hard and from another seed. In rev-vdW-DF2 its top was over 0.1 eV lower (about 14% of a typical barrier) in 24, and that much higher in 11. Only 10 of the lower ones were converged saddles that lead to the products, and those were at most 0.5 eV lower.", "As a test of the program alone, VASP made r²SCAN+rVV10 single points on the same structures for 1099 steps of smaller fragments without spin. Its barriers differed from our DFT code's by a mean 0.004 eV (0.6% of their mean size), and by at most 0.03."], "outcome": "The top is a saddle that was converged on DFT's forces, with a negative curvature along its mode. DFT relaxations from its two sides gave the structures before and after it. Those could stop at 0.05 eV/Å, so either may be a shelf and no true minimum.", "top_above_the_reactants_eV": {"rev-vdW-DF2": 0.82, "r²SCAN+rVV10": 0.89, "optB88-vdW": 0.84, "RPBE": 1.01, "range": "0.19 eV, 21% of their mean size (0.07 eV without RPBE)"}, "reaction_energy_eV": {"rev-vdW-DF2": 0.04, "r²SCAN+rVV10": 0.03, "optB88-vdW": 0.02, "RPBE": 0.21, "range": "0.19 eV, of values near zero (0.02 eV without RPBE)", "signs": "too near zero to tell"}, "rates": {"about": "By transition-state theory, at kT/h over the highest in free energy of the top and the two sides, with no tunnelling, diffusion or count of equivalent paths. Where two fragments meet, a constant is per site, and is to be multiplied by both coverages. The adsorbate's atoms vibrate harmonically on a rigid slab, with imaginary modes and those under 50 cm⁻¹ raised to that, which understates the entropy of what is loosely bound.", "°C": [200, 300, 400], "forward": {"rev-vdW-DF2_zero_point_change_to_the_top_eV": -0.16, "rev-vdW-DF2_prefactor_over_the_top_at_300_°C_per_s": "2.8e+12", "log10_rate_constant_per_s": {"rev-vdW-DF2": [5.3, 6.6, 7.5], "r²SCAN+rVV10": [4.6, 6.0, 7.0], "optB88-vdW": [5.1, 6.4, 7.4], "RPBE": [3.3, 5.0, 6.1], "range": [2.0, 1.6, 1.4], "range_without_RPBE": [0.7, 0.6, 0.5]}}, "backward": {"rev-vdW-DF2_zero_point_change_to_the_top_eV": -0.02, "rev-vdW-DF2_prefactor_over_the_top_at_300_°C_per_s": "5.1e+12", "log10_rate_constant_per_s": {"rev-vdW-DF2": [4.6, 6.0, 7.1], "r²SCAN+rVV10": [3.8, 5.4, 6.5], "optB88-vdW": [4.1, 5.7, 6.7], "RPBE": [4.4, 5.9, 6.9], "range": [0.8, 0.6, 0.6], "range_without_RPBE": [0.8, 0.6, 0.6]}}}, "in_rev-vdW-DF2": {"apart": {"CH3CNCH3*": "C to 1 Al and 1 Sc; N to 1 Al and 1 Sc", "CH3NCCH2*": "C to 1 Sc; C to 1 Al and 1 Sc; N to 1 Al and 1 Sc", "H*": "H to 2 Al and 1 Sc"}, "along_the_path": {"before": {"eV_against_the_top_on_the_structures_mesh": -0.85, "parting_C1–H3_Å": 1.1, "bonded": "C to 1 Al and 1 Sc; N to 1 Al and 1 Sc"}, "top": {"eV_against_the_top_on_the_structures_mesh": 0.0, "parting_C1–H3_Å": 1.57, "bonded": "C to 1 Sc; H to 1 Sc; C to 1 Al and 1 Sc; N to 1 Al and 1 Sc"}, "after": {"eV_against_the_top_on_the_structures_mesh": -0.69, "parting_C1–H3_Å": 3.2, "bonded": "C to 1 Sc; H to 2 Al and 1 Sc; C to 1 Al and 1 Sc; N to 1 Al and 1 Sc"}}, "at_the_top": {"bonds_to_the_slab_Å": {"C1–Sc(s)": [2.58], "H3–Sc(s)": [2.01], "C5–Al(s)": [2.03], "C5–Sc(s)": [2.25], "N6–Al(s)": [1.92], "N6–Sc(s)": [2.41]}, "own_bonds_Å": {"C1–C5": 1.43, "C5–N6": 1.4, "N6–C7": 1.47}, "bader_charge_e": -1.94, "bader_charges_e": {"C1": -0.14, "C5": -0.38, "N6": -1.41, "C7": 0.3}, "work_function_eV": {"clean": 4.43, "with_it": 3.94}, "d_band_centre_of_the_bonded_atoms_when_clean_eV": 1.95, "largest_move_of_a_slab_atom_Å": 0.32, "wavenumbers_cm-1": "1069i 123 162 178 223 263 285 317 365 461 559 636 882 935 1016 1036 1074 1138 1159 1258 1318 1393 1417 1429 1447 2906 2966 2983 2995 3052", "structure_Å": "C1 0.00 0.00 2.19; H2 0.56 -0.93 2.30; H3 1.10 0.73 1.34; H4 0.11 0.66 3.05; C5 -1.24 -0.08 1.49; N6 -2.07 1.04 1.47; C7 -2.10 1.94 2.64; H8 -2.38 1.37 3.54; H9 -1.14 2.45 2.82; H10 -2.86 2.72 2.47; Sc(s) -0.25 1.18 -0.09; Al(s) -1.72 -1.44 0.06; Al(s) -3.33 1.17 0.02"}}, "run_times": ["a search for a fragment's poses with the learned potential PET-MAD (74 atoms): 393 s on 16 vCPUs (AMD EPYC).", "a search for a step's saddles with the learned potential PET-MAD (74 atoms): 1,071 s on 16 vCPUs (AMD EPYC).", "rev-vdW-DF2 search for a saddle and its ends in our DFT code, with the learned potential PET-MAD choosing the steps, 2 runs (74 atoms): 374 to 551 s each on 16 vCPUs (AMD EPYC).", "rev-vdW-DF2 relaxation of a slab in our DFT code (64 atoms): 17 s on 16 vCPUs (AMD EPYC).", "rev-vdW-DF2 single point on a slab in our DFT code, with a search for lower electronic states, 3 runs (64 to 74 atoms): 14 to 223 s each on 16 vCPUs (AMD EPYC).", "r²SCAN+rVV10 single point on a slab in our DFT code, with a search for lower electronic states, 2 runs (64 to 74 atoms): 59 to 123 s each on 16 vCPUs (AMD EPYC).", "optB88-vdW single point on a slab in our DFT code, with a search for lower electronic states, 2 runs (64 to 74 atoms): 23 to 34 s each on 16 vCPUs (AMD EPYC).", "RPBE single point on a slab in our DFT code, with a search for lower electronic states, 2 runs (64 to 74 atoms): 12 to 26 s each on 16 vCPUs (AMD EPYC).", "searches for saddles and their ends with a learned potential, and not DFT (74 atoms): 18 s on one shared H100.", "rev-vdW-DF2 force constants of an adsorbate by finite differences in our DFT code, 2 runs (74 atoms): 323 to 352 s each on 16 vCPUs (AMD EPYC)."]}